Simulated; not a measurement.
{"formula": "TaI5Cl6", "space_group": "P-1", "property": "electric field gradients and quadrupole couplings", "method": {"name": "r²SCAN+rVV10", "program": "dft", "known_error": "In our tests on 74 crystals, 83 quadrupole couplings of various elements lay typically 10% from the measured ones, and within 25% four times in five, though small ones can be far off."}, "notes": ["The gradients are for atoms at rest. Vzz is the tensor's principal value of largest size. A coupling is the size of eQVzz/h, for the isotope's tabulated quadrupole moment Q (Stone, IAEA, INDC(NDS)-0833, 2021). A site's number counts its element's sites in the structure's order.", "Spin–orbit coupling is left out, which can move the gradients at and beside Ta and I. In our tests it moved some heavy elements' by next to nothing, and Bi's in Bi₂Se₃ by over half."], "caution": "Some of these results are doubtful; see the notes after them.", "structure": {"cell": {"a": 6.546, "b": 8.467, "c": 7.688, "alpha": 103.47, "beta": 96.94, "gamma": 92.18}, "sites": [["Ta", "1a", 0, 0, 0], ["I", "1g", 0, 0.5, 0.5], ["I", "2i", 0.3909, 0.549, 0.7444], ["I", "2i", 0.4447, 0.7445, 0.2869], ["Cl", "2i", 0.0815, 0.27, -0.0065], ["Cl", "2i", 0.2781, 0.9182, 0.841], ["Cl", "2i", 0.2171, 1.0416, 0.2814]], "relaxed_in": "r²SCAN+rVV10", "starting_structure": "a guess, made by putting other elements into another crystal's structure, and relaxing or resizing it with learned potentials"}, "values": {"sites": {"Ta": {"Vzz_1e21_V_per_m2": 9.48, "asymmetry": 0.62, "isotope": "181Ta", "quadrupole_coupling_size_MHz": 726, "highest_NQR_line_MHz": 149}, "I1": {"Vzz_1e21_V_per_m2": 150, "asymmetry": 0.11, "isotope": "127I", "quadrupole_coupling_size_MHz": 2497, "highest_NQR_line_MHz": 747}, "I2": {"Vzz_1e21_V_per_m2": -96.6, "asymmetry": 0.85, "isotope": "127I", "quadrupole_coupling_size_MHz": 1607, "highest_NQR_line_MHz": 436}, "I3": {"Vzz_1e21_V_per_m2": 150, "asymmetry": 0.08, "isotope": "127I", "quadrupole_coupling_size_MHz": 2489, "highest_NQR_line_MHz": 746}, "Cl1": {"Vzz_1e21_V_per_m2": 7.26, "asymmetry": 0.2, "Vzz_axis": "towards a neighbouring Ta", "isotope": "35Cl", "quadrupole_coupling_size_MHz": 14.3, "highest_NQR_line_MHz": 7.22}, "Cl2": {"Vzz_1e21_V_per_m2": 7.86, "asymmetry": 0.18, "Vzz_axis": "towards a neighbouring Ta", "isotope": "35Cl", "quadrupole_coupling_size_MHz": 15.5, "highest_NQR_line_MHz": 7.81}, "Cl3": {"Vzz_1e21_V_per_m2": 8.5, "asymmetry": 0.93, "Vzz_axis": "at 18° to its shortest bond (to Ta)", "isotope": "35Cl", "quadrupole_coupling_size_MHz": 16.8, "highest_NQR_line_MHz": 9.53}}}, "ground_state": {"method": "r²SCAN+rVV10", "program": "dft", "energy_above_hull_meV_per_atom": 8, "magnetic_order": "none"}, "notes_on_the_results": {"notes": ["By Löwdin's projections, Cl1's p orbital along the axis of Vzz holds 1.71 electrons, and the two across it 1.83 each on average; Cl2's p orbital along the axis of Vzz holds 1.70 electrons, and the two across it 1.83 each on average; Cl3's p orbital along the axis of Vzz holds 1.69 electrons, and the two across it 1.83 each on average. These counts move charge from anions to cations, so they compare only between sites with like neighbours, and to about 0.03 electron. In our tests an imbalance of under 0.2 electron followed the gradient poorly.", "Where the asymmetry is near 1, Vzz's sign and axis say little.", "The remaining notes are on the crystal's structure and ground state.", "The crystal's relaxation moved far from the starting structure.", "In our tests on crystals of molecules, so narrow a gap in r²SCAN+rVV10 was typically 25 to 40% narrower than HSE06's."]}, "run_times": {"this_property": ["r²SCAN+rVV10 single point with electric field gradients (12 atoms, 100 k-points): 16 s on 16 vCPUs (Intel Xeon).", "r²SCAN+rVV10 single point (12 atoms, 100 k-points): 23 s on 16 vCPUs (Intel Xeon).", "Together these used 10 vCPU-minutes."]}}